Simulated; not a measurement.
{"formula": "Tb2CoGa8", "space_group": "P4/mmm", "property": "surface energy and work function", "of": {"face": "(1 1 3)", "termination": "2 Ga, with TbGa at 0.15 Å beneath it as cut"}, "method": {"name": "r²SCAN on a slab", "program": "our DFT code", "known_error": "In our r²SCAN tests, work functions were 0.2 eV too low on average and up to 0.7 (37 faces of 16 crystals), and five elements' mean surface energies within 21% of measurement; compounds' are untested."}, "notes": ["The slab has no spin, so any moment that Co would take up at the face is left out.", "The surface stress is rough: in our test on one face of a metal, it went from 0.8 to 1.9 N/m with the mesh and the thickness.", "The cut breaks 19.0 Ga–Ga (2.54 to 3.03 Å), 14.2 Tb–Ga (2.97 to 3.00 Å) and 4.7 Co–Ga (2.46 Å) bonds per nm², for the two new faces together.", "The slab is bare and stoichiometric. A learned potential (PET-OMat) chose its cut and starting positions, from which r²SCAN relaxed it. A reconstruction may have been missed, and no other thickness was tried.", "The remaining notes are on the crystal's structure and ground state.", "Tb is calculated as trivalent, with its 4f electrons held in the core, so their moment and levels are left out. Its PAW file is pslibrary's, regenerated with an added f projector that was set by agreement with VASP.", "r²SCAN puts the magnetic metals Cr, Fe and Co too low in energy beside many of their compounds, so one that has been made can seem unstable, most of all where that element is among its competing phases."], "structure": {"cell": {"a": 4.206, "c": 11.027}, "sites": [["Tb", "2g", 0, 0, 0.3055], ["Co", "1a", 0, 0, 0], ["Ga", "2e", 0, 0.5, 0.5], ["Ga", "2h", 0.5, 0.5, 0.3024], ["Ga", "4i", 0, 0.5, 0.1151]], "relaxed_in": "r²SCAN", "starting_structure": "a calculated one from the Materials Project", "slab": {"atoms": 55, "thickness_A": 11.6, "surface_cell": {"a": 5.95, "b": 14.49, "gamma": 78.2}}}, "values": {"surface_energy_J_per_m2": 1.14, "work_function_eV": 4.13, "tensile_surface_stress_averaged_over_directions_N_per_m": 1.4, "outer_atoms_move_out_from_slab_middle_A": {"Ga": 0.0}}, "ground_state": {"method": "r²SCAN", "program": "our DFT code", "energy_above_hull_meV_per_atom": 18, "magnetic_order_without_4f_moments": "none"}, "run_times": {"this_property": ["The learned potential PET-OMat, first guess at the structure, which DFT may not use (11 atoms): 9 s on 4 vCPUs (AMD EPYC).", "The learned potential PET-OMat, screening and relaxations of candidate slabs, 3 runs (at most 112 atoms): from 29 s (1 face) to 6.7 min (12 faces) on 16 vCPUs (AMD EPYC), summing to 8.4 min.", "Our DFT code, r²SCAN relaxation in a fixed cell, 4 runs (cell with vacuum): from 9 s (11 atoms, 81 k-points, 5 steps) to 2.9 min (55 atoms, 21 k-points, 6 steps) on 16 vCPUs, summing to 5.4 min.", "Our DFT code, r²SCAN single point, 5 runs: from 10 s (11 atoms, 1,014 k-points) to 2.1 min (55 atoms, 40 k-points, cell with vacuum) on 16 vCPUs, summing to 4.9 min.", "Our DFT code, r²SCAN single point, 2 runs (11 atoms, 169 k-points, cell with vacuum): 19 s each on 4 vCPUs (AMD EPYC).", "Together these used 5.0 vCPU-hours.", "These runs were for 4 cuts of its faces together."]}}